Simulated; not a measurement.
{"formula": "Sr2Bi2O2Se3", "space_group": "C2/m", "property": "point defect", "of": {"defect": "Se vacancy", "site": ["Se", "4i", 0.3714, 0, 0.2858]}, "method": {"name": "DD-RSH-CAM supercell at one k-point, with the atoms held where r²SCAN left them after a search in PBEsol, and corrected for its size", "program": "VASP 6.6.1, with our DFT code for the band gap and the permittivities, our DFT code for the step to the valence-band top, and pydefect 0.10.1 for the correction", "known_error": "Seven anion vacancies' levels were 0.2 eV from measured ones on average. Any check of this hybrid's levels against measurement, here or in the notes, used r²SCAN's step from the supercell's highest filled level to the valence-band top. None was repeated with the hybrid's own step, which is used here. That step is calculated in our DFT code, and is taken to be the same in VASP."}, "notes": ["In our tests on nine oxides of Zn, Cd or main-group metals, DD-RSH-CAM's gap was always wider than the measured one, by 0.7 eV on average. So this gap may be too wide, and levels may lie nearer one edge or both than is given.", "The remaining notes are on the crystal's structure and ground state.", "Without spin–orbit coupling, the gap in r²SCAN of a compound of Pb, Bi or Po can be far wider than the real one, as it is in PbTe and Bi₂Te₃.", "With spin–orbit coupling a gap in r²SCAN is usually too narrow, so it needn't be nearer the real one than the gap without."], "caution": "Some of these results are doubtful; see the notes after them.", "values": {"host_band_gap_eV": 1.8, "stable_charges": [2, 0], "further_charges_may_be_stable": true, "transition_levels": [{"charges": "+2/0", "above_valence_band_eV": 0.95, "below_conduction_band_eV": 0.85}]}, "structure": {"cell": {"a": 13.566, "b": 4.101, "c": 9.581, "beta": 123.17}, "sites": [["Sr", "4i", 0.1069, 0, 0.3977], ["Bi", "4i", 0.3086, 0, 0.8624], ["O", "4i", 0.3126, 0, 0.6479], ["Se", "2a", 0, 0, 0], ["Se", "4i", 0.3714, 0, 0.2858]], "relaxed_in": "r²SCAN", "starting_structure": "a measured one from the Crystallography Open Database"}, "ground_state": {"method": "r²SCAN", "program": "our DFT code", "energy_above_hull_meV_per_atom": 0, "magnetic_order": "none"}, "notes_on_the_results": {"notes": ["Charges from +2 to 0 were calculated, in a supercell of 54 atoms whose images lie 10.2 Å apart. There, at one mean-value k-point, away from Γ, VASP relaxed seven defect structures with PBEsol, and then, with r²SCAN, the best at each charge that the defect held. A relaxation stops, often at its first step in the second functional, once it is predicted to gain under 4 meV more in the first or 8 meV in the second, and that gain is counted. One that runs out of steps may have up to 50 meV left. The size correction (after Kumagai and Oba) uses a static permittivity of 12 to 83 by axis. Of two sites it is on the one that is lowest at a charge of +2, by 0.42 eV in PBEsol. Its other charges were started only there, and on another site its levels may differ.", "VASP then ran DD-RSH-CAM on three of the defect's structures and on the perfect cell, with the atoms held. Those are the states that were stable in r²SCAN or might become so, and the hybrid hasn't tested any other charge. The valence-band top is the perfect cell's highest level, moved by DD-RSH-CAM's own step from its k-point to the true top, and the gap of 1.8 eV is DD-RSH-CAM's by our DFT code. These values leave out spin–orbit coupling, which narrows the ground state's gap by 0.45 eV. The step from the perfect cell's highest filled level to the valence-band top is 0.49 eV, by two DD-RSH-CAM runs in our DFT code on r²SCAN's structures: the perfect supercell at its one k-point, and the crystal's own cell on a k-mesh. Having only one k-point shifts that level, usually downwards through the exact exchange, and counting the step from it cancels that error. DD-RSH-CAM's share of exact exchange falls from 100% at short range to 12% at long range, which is the inverse of the crystal's electronic permittivity, and is half way between at 0.4 Å.", "As the Fermi level rises through the gap, the defect's charge seems to go from +2 to 0. (+2/0) lies 0.95 eV above the valence-band top and 0.85 eV below the conduction-band bottom. It takes more than one electron at once, but there the charge +1 lies 0.08 eV higher, so near that a negative U isn't shown. No negative state was found to be stable in the gap.", "Counting from the valence-band top, the study from r²SCAN's energies, in HSE06's gap of 1.7 eV, has (+2/0) at 0.81 eV. That puts (+2/0) 0.88 eV below HSE06's conduction-band bottom.", "At a charge of +2, its 2 nearest Bi (at first 2.90 Å away) move about 0.15 Å outwards, and its 2 nearest Sr (at first 3.44 Å away) move about 0.1 Å outwards. At a charge of 0, its 2 nearest Bi (at first 2.90 Å away) move about 0.2 Å inwards, and its 2 nearest Sr (at first 3.44 Å away) move about 0.05 Å outwards.", "No run was made at a negative charge, since the search stops where PBEsol shows no level of the defect's own for more electrons, so such a state isn't ruled out.", "The study in r²SCAN has these doubts, which the hybrid hasn't tested. A separate search, for the crystal's doping limits, found this defect lower, with a formation energy at the valence-band top of 2.62 eV at a charge of −1 and 3.71 eV at −2, though perhaps on another site. So a stable charge or a level may be missing or wrong here.", "The remaining notes are on the crystal's structure and ground state.", "The crystal's relaxation began in space group P2_1/c with 18 atoms in the primitive cell, and ended within 0.03 Å of the higher symmetry of space group C2/m."]}, "run_times": {"this_property": ["Our DFT code, r²SCAN DFPT permittivity and Born charges with their ground state (9 atoms, 81 k-points, 375-point k-mesh for the density and further k-points of its own for the field's response): 2.3 min on 16 vCPUs (AMD EPYC).", "Our DFT code, RPA@r²SCAN dielectric matrix at one q-point with its ground state (9 atoms, 3 k-points, 931 empty bands, 150 eV screening cutoff): 18 s on 16 vCPUs (AMD EPYC).", "Our DFT code, DD-RSH-CAM single point (9 atoms, 81 k-points): 2.2 min on 16 vCPUs (AMD EPYC).", "Our DFT code, DD-RSH-CAM's screened stand-in single point with band energies (9 atoms, 81 k-points, bands at 5 k-points): 2.6 min on 16 vCPUs (AMD EPYC).", "Our DFT code, r²SCAN single point (9 atoms, 48 k-points): 8 s on 4 vCPUs (AMD EPYC).", "Our DFT code, HSE06 single point with band energies (9 atoms, 81 k-points, bands at 5 k-points): 2.6 min on 16 vCPUs (AMD EPYC).", "Our DFT code, r²SCAN single point with band energies (9 atoms, 108 k-points, bands at 4 k-points): 24 s on 4 vCPUs (AMD EPYC).", "Our DFT code, r²SCAN DFPT Γ-point phonons, permittivity and Born charges with their ground state (9 atoms, 81 k-points, 375-point k-mesh for the density and further k-points of its own for the field's response): 1.9 min on 16 vCPUs (AMD EPYC).", "pydefect, finite-size charge corrections, 9 runs: 2 to 3 s each on 4 vCPUs (AMD EPYC), summing to 25 s.", "Our DFT code, DD-RSH-CAM single point of the perfect supercell for the step to the valence-band top (54 atoms, 1 k-point): 35 s on 16 vCPUs (Intel Xeon).", "Our DFT code, DD-RSH-CAM single point with band edges for the step to the valence-band top (9 atoms, 84 k-points): 27 s on 16 vCPUs (Intel Xeon).", "Its runs, timed or not, include those on the perfect crystal, and the semilocal search for the defect's structures."]}}